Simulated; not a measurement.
{"material": "RuB₂ on AlN(10-10)", "family": "contacts to nitride semiconductors", "design": {"semiconductor": "AlN", "face": "(10-10)", "contact": "RuB2"}, "name": "RuB₂ on AlN(10-10)", "semiconductor": "AlN", "semiconductor_face": "(10-10)", "contact": "RuB2", "contact_structure": "relaxed from COD 1510818", "contact_space_group": "Pmmn", "spin": "none, so any magnetic order is left out", "terminating_element": null, "segregated_element": null, "method": "Periodic cells of alternating semiconductor and contact, each with two interfaces and its own orientation of the contact, which takes the strain. The learned potential PET-MAD chose each cell's endings and arrangement. Our DFT code then relaxed all but the semiconductor's middle in r²SCAN (PAW, 480 eV). A barrier joins r²SCAN's Fermi level to the bulk's HSE06 band edges through the electrostatic potential in that middle, with spin–orbit coupling in the valence edge. It and the interface energy are means of the cell's two interfaces. The interface energy is against the bulk semiconductor and the strained contact, whose strain energy is the learned potential's, at the chemical potentials given, which are in the middle of any range that is left free, and against the pure element for any added atoms. That with no reservoir has each cell at the potentials that favour it least, of those that the two crystals allow. A relaxation has settled once its forces are under 0.12 eV/Å and the next step promises under 0.03 eV, or once they are under 0.35 eV/Å and two steps have gained under 0.03 eV.", "check_against_measurements": {"summary": "This method failed its comparison with measurements on such contacts. Against published electron barriers of 13 contacts on GaN and AlN, it was 1.16 eV off (root mean square), though studies of n-type and p-type layers differ by more than that among themselves. Within one study, the difference between two contacts was 1.00 eV off, which is worse than the 0.42 eV of predicting none. AlGaN₂, BN, most compounds and interface energies are unchecked. That comparison came before the search was made to favour stoichiometric faces, and a rerun of most of its cases was still worse than predicting none. The calculated gaps of GaN and AlN are 3.15 and 5.61 eV, against a measured 3.43 (Liu et al., MRS Proceedings) and 6.02 (Physical Review B 82, 075208, 2010). So these values are this method's, and aren't known to be a real contact's.", "properties": {}}, "notes": ["with one cell, the barrier is that of the arrangement found, and another search could give a different one", "every interface is clean and at 0 K; the search lets the outer 3 to 4 Å of each crystal mix, which for a reactive metal can take up most or all of the contact, as that may be only 11 Å thick", "the search is short and can miss the lowest arrangement, and the barriers have no image lowering or band bending", "the k-mesh is shifted to leave out the zone's centre, so states at a band's very edge aren't sampled; a negative barrier means that the Fermi level lies in the band, and its size is rough", "VASP supplied the band edges' small steps from the k-mesh to the true extrema, and the spin–orbit shift", "in choosing the cells, any more or less N than a stoichiometric face has was priced at whichever end of the semiconductor's range of chemical potentials favours it least"], "electron_barrier_eV": 1.92, "hole_barrier_eV": 3.69, "hse06_band_gap_eV": 5.61, "interface_energy_J_per_m2": 2.54, "interface_energy_with_no_reservoir_J_per_m2": 2.59, "values_are": "means over the cells", "cells_without_a_result": 0, "barrier_standard_error_eV": 0.61, "barrier_standard_error_is": "from the difference between a cell's two interfaces", "chemical_potentials_against_the_elements_eV": {"Al": -1.63, "N": -1.63, "Ru": -0.47, "B": -0.23}, "cells": [{"contact_face": "(101)", "contact_strains_percent": [0.4, 0.4], "area_angstrom2": 46.3, "formula": "Al57B39N57Ru20", "electron_barrier_eV": 1.92, "hole_barrier_eV": 3.69, "interface_energy_J_per_m2": 2.54, "rough_electron_barriers_at_the_semiconductors_upper_and_lower_faces_from_the_field_in_its_middle_eV": [1.31, 2.52], "k_mesh": [6, 4, 1], "largest_force_eV_per_angstrom": 0.101, "relaxation_settled": true, "thickest_mixed_layer_angstrom": 0.0, "contact_atoms": 59, "contact_atoms_over_3.6_angstrom_from_the_semiconductors": 32, "structure_from_the_learned_potential": {"lattice_angstrom": [[0.0, 4.974, 0.0], [-9.318, 0.0, 0.0], [-1.56, -0.831, 37.554]], "species": ["Ru", "Ru", "B", "B", "B", "B", "B", "B", "B", "B", "Ru", "Ru", "B", "Ru", "Ru", "B", "B", "Al", "Al", "N", "N", "N", "Al", "N", "Al", "Al", "Al", "N", "N", "Al", "N", "N", "N", "Al", "Al", "N", "N", "N", "Al", "Al", "Al", "Al", "N", "Al", "N", "Al", "N", "Al", "N", "Al", "N", "Al", "N", "Al", "N", "Al", "N", "Al", "N", "Al", "N", "Al", "N", "Al", "N", "Al", "N", "Al", "N", "Al", "N", "Al", "N", "Al", "N", "Al", "N", "Al", "N", "Al", "N", "Al", "N", "Al", "N", "Al", "N", "Al", "N", "Al", "N", "Al", "N", "Al", "N", "Al", "N", "Al", "N", "Al", "N", "Al", "Al", "Al", "N", "N", "N", "Al", "Al", "N", "N", "N", "Al", "N", "N", "Al", "Al", "Al", "N", "Al", "N", "Al", "Al", "N", "N", "N", "N", "N", "Al", "Al", "Al", "B", "B", "B", "B", "Ru", "Ru", "Ru", "Ru", "B", "B", "B", "B", "B", "B", "B", "B", "Ru", "Ru", "Ru", "Ru", "B", "B", "B", "B", "B", "B", "B", "B", "Ru", "Ru", "Ru", "Ru", "B", "B", "B", "B", "B", "B", "B", "B", "Ru", "Ru"], "cartesian_positions_angstrom": [[-9.313, 0.503, -15.538], [-4.654, 0.567, -15.512], [-3.241, 4.013, -14.82], [-6.069, 4.013, -14.818], [-1.431, 3.953, -14.805], [-7.88, 3.952, -14.804], [-3.713, 2.235, -14.276], [-5.6, 2.237, -14.275], [-0.946, 2.271, -14.24], [-8.364, 2.272, -14.239], [-2.313, 0.741, -13.684], [-6.998, 0.741, -13.681], [-9.316, 1.05, -13.369], [-4.653, 3.786, -13.283], [-9.316, 3.948, -13.294], [-3.102, 2.305, -12.544], [-6.214, 2.309, -12.544], [-6.287, 0.07, -11.312], [-3.032, 0.071, -11.311], [-3.114, 3.044, -11.294], [-6.209, 3.043, -11.292], [-9.318, 3.169, -11.167], [-9.319, 0.059, -11.081], [-4.66, 0.566, -10.388], [-7.814, 2.508, -10.322], [-1.507, 2.51, -10.324], [-4.662, 2.448, -10.296], [-1.574, 0.626, -10.262], [-7.746, 0.624, -10.263], [-4.66, 4.976, -8.54], [-4.66, 3.074, -8.561], [-1.564, 3.089, -8.536], [-7.756, 3.089, -8.535], [-1.564, 4.985, -8.48], [-7.755, 4.984, -8.481], [-3.126, 0.597, -7.628], [-6.195, 0.597, -7.628], [-9.319, 0.602, -7.616], [-0.001, 2.502, -7.62], [-6.213, 2.493, -7.62], [-3.107, 2.493, -7.621], [-6.207, 0.013, -5.82], [-6.21, 3.087, -5.842], [-3.111, 0.013, -5.82], [-3.108, 3.087, -5.842], [0.0, 0.013, -5.815], [-0.0, 3.089, -5.838], [-7.765, 2.501, -4.931], [-7.765, 0.602, -4.931], [-4.659, 2.501, -4.931], [-4.659, 0.602, -4.931], [-1.553, 2.501, -4.931], [-1.553, 0.602, -4.931], [-4.659, 0.014, -3.138], [-4.659, 3.089, -3.138], [-1.553, 0.014, -3.138], [-1.553, 3.089, -3.138], [-7.765, 0.014, -3.138], [-7.765, 3.089, -3.138], [-6.212, 2.501, -2.242], [-6.212, 0.602, -2.242], [-3.106, 2.501, -2.242], [-3.106, 0.602, -2.242], [0.0, 2.501, -2.242], [0.0, 0.602, -2.242], [-3.106, 0.014, -0.448], [-3.106, 3.089, -0.448], [0.0, 0.014, -0.448], [0.0, 3.089, -0.448], [-6.212, 0.014, -0.448], [-6.212, 3.089, -0.448], [-4.659, 2.501, 0.448], [-4.659, 0.602, 0.448], [-1.553, 2.501, 0.448], [-1.553, 0.602, 0.448], [-7.765, 2.501, 0.448], [-7.765, 0.602, 0.448], [-1.553, 0.014, 2.242], [-1.553, 3.089, 2.242], [-7.765, 0.014, 2.242], [-7.765, 3.089, 2.242], [-4.659, 0.014, 2.242], [-4.659, 3.089, 2.242], [-3.106, 2.501, 3.138], [-3.106, 0.602, 3.138], [0.0, 2.501, 3.138], [0.0, 0.602, 3.138], [-6.212, 2.501, 3.138], [-6.212, 0.602, 3.138], [0.0, 0.014, 4.931], [0.0, 3.089, 4.931], [-6.212, 0.014, 4.931], [-6.212, 3.089, 4.931], [-3.106, 0.014, 4.931], [-3.106, 3.089, 4.931], [-1.553, 2.499, 5.808], [-1.553, 0.603, 5.835], [-7.758, 2.5, 5.82], [-7.763, 0.602, 5.844], [-4.665, 2.5, 5.82], [-4.661, 0.601, 5.844], [-1.552, 4.984, 7.609], [-7.758, 4.982, 7.621], [-4.664, 4.982, 7.621], [-1.552, 3.086, 7.612], [-7.742, 3.084, 7.637], [-4.679, 3.084, 7.636], [-9.308, 2.493, 8.467], [-3.113, 2.493, 8.467], [-9.315, 0.6, 8.526], [-3.107, 0.6, 8.526], [-6.211, 0.588, 8.565], [-6.21, 2.488, 8.549], [-9.3, 3.093, 10.261], [-3.12, 3.094, 10.262], [-0.002, 4.979, 10.298], [-3.1, 4.979, 10.298], [-6.21, 4.959, 10.333], [-6.21, 3.06, 10.438], [-1.551, 2.538, 11.044], [-1.551, 0.624, 11.192], [-4.593, 2.465, 11.218], [-7.827, 2.466, 11.219], [-7.764, 0.573, 11.249], [-4.657, 0.573, 11.249], [-1.553, 2.813, 12.902], [-8.279, 3.098, 13.014], [-4.139, 3.097, 13.014], [-7.759, 5.004, 13.039], [-4.659, 5.005, 13.039], [-1.546, 0.887, 13.05], [-0.374, 3.252, 13.697], [-2.73, 3.254, 13.7], [-5.379, 3.047, 13.949], [-7.045, 3.049, 13.954], [-3.91, 1.623, 14.668], [-8.514, 1.621, 14.669], [-6.211, 4.791, 15.083], [-1.553, 4.774, 15.116], [-0.171, 3.261, 15.619], [-2.936, 3.262, 15.621], [-4.816, 3.248, 15.718], [-7.607, 3.249, 15.719], [-0.644, 1.492, 16.218], [-2.464, 1.492, 16.22], [-5.304, 1.487, 16.261], [-7.122, 1.486, 16.264], [-3.878, 4.951, 16.886], [-8.549, 4.95, 16.887], [-6.212, 3.073, 17.413], [-1.554, 3.05, 17.403], [-4.797, 1.548, 18.057], [-0.15, 1.552, 18.043], [-7.629, 1.548, 18.058], [-2.958, 1.553, 18.044], [-5.296, 4.789, 18.576], [-0.638, 4.779, 18.559], [-7.132, 4.788, 18.578], [-2.473, 4.778, 18.561], [-8.543, 3.258, 19.22], [-3.887, 3.259, 19.22], [-6.214, 1.397, 19.733], [-1.554, 1.381, 19.725], [-4.8, 4.847, 20.38], [-0.135, 4.841, 20.366], [-7.629, 4.846, 20.38], [-2.976, 4.841, 20.367], [-5.295, 3.113, 20.909], [-0.629, 3.083, 20.89], [-7.135, 3.112, 20.911], [-2.482, 3.083, 20.891], [-8.535, 1.589, 21.528], [-3.895, 1.589, 21.528]]}, "structure_relaxed_in_r2scan": {"lattice_angstrom": [[0.0, 4.974, 0.0], [-9.318, 0.0, 0.0], [-1.554, -0.838, 37.543]], "species": ["Ru", "Ru", "B", "B", "B", "B", "B", "B", "B", "B", "Ru", "Ru", "B", "Ru", "Ru", "B", "B", "Al", "Al", "N", "N", "N", "Al", "N", "Al", "Al", "Al", "N", "N", "Al", "N", "N", "N", "Al", "Al", "N", "N", "N", "Al", "Al", "Al", "Al", "N", "Al", "N", "Al", "N", "Al", "N", "Al", "N", "Al", "N", "Al", "N", "Al", "N", "Al", "N", "Al", "N", "Al", "N", "Al", "N", "Al", "N", "Al", "N", "Al", "N", "Al", "N", "Al", "N", "Al", "N", "Al", "N", "Al", "N", "Al", "N", "Al", "N", "Al", "N", "Al", "N", "Al", "N", "Al", "N", "Al", "N", "Al", "N", "Al", "N", "Al", "N", "Al", "Al", "Al", "N", "N", "N", "Al", "Al", "N", "N", "N", "Al", "N", "N", "Al", "Al", "Al", "N", "Al", "N", "Al", "Al", "N", "N", "N", "N", "N", "Al", "Al", "Al", "B", "B", "B", "B", "Ru", "Ru", "Ru", "Ru", "B", "B", "B", "B", "B", "B", "B", "B", "Ru", "Ru", "Ru", "Ru", "B", "B", "B", "B", "B", "B", "B", "B", "Ru", "Ru", "Ru", "Ru", "B", "B", "B", "B", "B", "B", "B", "B", "Ru", "Ru"], "cartesian_positions_angstrom": [[-9.318, 0.502, -15.515], [-4.659, 0.584, -15.503], [-3.235, 4.014, -14.819], [-6.082, 4.014, -14.82], [-1.454, 3.943, -14.77], [-7.864, 3.943, -14.77], [-3.715, 2.247, -14.262], [-5.602, 2.247, -14.262], [-0.974, 2.294, -14.123], [-8.344, 2.294, -14.123], [-2.35, 0.753, -13.716], [-6.968, 0.753, -13.716], [-9.318, 1.051, -13.359], [-4.659, 3.842, -13.302], [-9.318, 3.977, -13.296], [-3.1, 2.374, -12.566], [-6.218, 2.374, -12.566], [-6.269, 0.084, -11.348], [-3.048, 0.084, -11.348], [-3.109, 3.049, -11.268], [-6.208, 3.049, -11.269], [-9.317, 3.187, -11.139], [-9.318, 0.081, -11.087], [-4.658, 0.587, -10.371], [-7.807, 2.519, -10.33], [-1.51, 2.518, -10.329], [-4.658, 2.461, -10.308], [-1.581, 0.636, -10.259], [-7.736, 0.636, -10.259], [-4.659, 4.99, -8.56], [-4.659, 3.088, -8.549], [-1.564, 3.098, -8.518], [-7.753, 3.098, -8.518], [-1.565, 4.994, -8.499], [-7.752, 4.994, -8.499], [-3.124, 0.603, -7.619], [-6.193, 0.603, -7.619], [-9.318, 0.608, -7.612], [0.0, 2.509, -7.629], [-6.21, 2.499, -7.628], [-3.107, 2.499, -7.628], [-6.207, 0.015, -5.832], [-6.209, 3.089, -5.829], [-3.111, 0.014, -5.832], [-3.109, 3.089, -5.829], [-0.0, 0.016, -5.828], [-0.0, 3.091, -5.826], [-7.765, 2.501, -4.931], [-7.765, 0.602, -4.931], [-4.659, 2.501, -4.931], [-4.659, 0.602, -4.931], [-1.553, 2.501, -4.931], [-1.553, 0.602, -4.931], [-4.659, 0.014, -3.138], [-4.659, 3.089, -3.138], [-1.553, 0.014, -3.138], [-1.553, 3.089, -3.138], [-7.765, 0.014, -3.138], [-7.765, 3.089, -3.138], [-6.212, 2.501, -2.242], [-6.212, 0.602, -2.242], [-3.106, 2.501, -2.242], [-3.106, 0.602, -2.242], [0.0, 2.501, -2.242], [0.0, 0.602, -2.242], [-3.106, 0.014, -0.448], [-3.106, 3.089, -0.448], [0.0, 0.014, -0.448], [0.0, 3.089, -0.448], [-6.212, 0.014, -0.448], [-6.212, 3.089, -0.448], [-4.659, 2.501, 0.448], [-4.659, 0.602, 0.448], [-1.553, 2.501, 0.448], [-1.553, 0.602, 0.448], [-7.765, 2.501, 0.448], [-7.765, 0.602, 0.448], [-1.553, 0.014, 2.242], [-1.553, 3.089, 2.242], [-7.765, 0.014, 2.242], [-7.765, 3.089, 2.242], [-4.659, 0.014, 2.242], [-4.659, 3.089, 2.242], [-3.106, 2.501, 3.138], [-3.106, 0.602, 3.138], [0.0, 2.501, 3.138], [0.0, 0.602, 3.138], [-6.212, 2.501, 3.138], [-6.212, 0.602, 3.138], [0.0, 0.014, 4.931], [0.0, 3.089, 4.931], [-6.212, 0.014, 4.931], [-6.212, 3.089, 4.931], [-3.106, 0.014, 4.931], [-3.106, 3.089, 4.931], [-1.553, 2.5, 5.814], [-1.553, 0.603, 5.83], [-7.759, 2.501, 5.827], [-7.763, 0.601, 5.839], [-4.665, 2.501, 5.827], [-4.661, 0.601, 5.839], [-1.553, 4.988, 7.617], [-7.759, 4.986, 7.629], [-4.665, 4.986, 7.629], [-1.553, 3.089, 7.607], [-7.744, 3.086, 7.632], [-4.68, 3.086, 7.632], [-9.31, 2.498, 8.481], [-3.114, 2.498, 8.481], [-9.316, 0.604, 8.519], [-3.108, 0.603, 8.519], [-6.212, 0.592, 8.556], [-6.212, 2.495, 8.567], [-9.303, 3.101, 10.257], [-3.122, 3.101, 10.256], [-0.004, 4.989, 10.314], [-3.102, 4.989, 10.315], [-6.212, 4.97, 10.347], [-6.212, 3.069, 10.423], [-1.553, 2.545, 11.061], [-1.553, 0.638, 11.186], [-4.596, 2.474, 11.248], [-7.829, 2.474, 11.247], [-7.766, 0.582, 11.234], [-4.659, 0.582, 11.234], [-1.553, 2.835, 12.906], [-8.288, 3.114, 13.005], [-4.137, 3.114, 13.005], [-7.789, 5.012, 13.046], [-4.636, 5.012, 13.046], [-1.553, 0.895, 13.08], [-0.386, 3.294, 13.728], [-2.721, 3.294, 13.727], [-5.382, 3.043, 13.934], [-7.043, 3.043, 13.934], [-3.896, 1.619, 14.674], [-8.53, 1.619, 14.674], [-6.213, 4.791, 15.035], [-1.554, 4.769, 15.122], [-0.172, 3.248, 15.639], [-2.936, 3.248, 15.639], [-4.816, 3.249, 15.708], [-7.609, 3.249, 15.709], [-0.641, 1.504, 16.226], [-2.467, 1.504, 16.226], [-5.301, 1.488, 16.238], [-7.125, 1.488, 16.239], [-3.873, 4.938, 16.896], [-8.553, 4.938, 16.896], [-6.213, 3.066, 17.415], [-1.554, 3.058, 17.406], [-4.796, 1.538, 18.056], [-0.151, 1.548, 18.055], [-7.63, 1.538, 18.056], [-2.957, 1.548, 18.055], [-5.287, 4.783, 18.575], [-0.636, 4.778, 18.571], [-7.139, 4.783, 18.575], [-2.473, 4.778, 18.571], [-8.545, 3.256, 19.207], [-3.881, 3.256, 19.207], [-6.213, 1.391, 19.727], [-1.554, 1.386, 19.726], [-4.792, 4.834, 20.382], [-0.142, 4.828, 20.387], [-7.634, 4.834, 20.382], [-2.966, 4.828, 20.387], [-5.293, 3.113, 20.902], [-0.622, 3.08, 20.912], [-7.133, 3.113, 20.902], [-2.487, 3.08, 20.912], [-8.522, 1.591, 21.511], [-3.904, 1.591, 21.511]]}}], "run_times": ["structure search with the learned potential PET-MAD, 3 runs (166 to 173 atoms): 697 to 1,445 s each on 16 vCPUs (AMD EPYC, Intel Xeon).", "r²SCAN relaxation in our DFT code (173 atoms): 407 s on 16 vCPUs (AMD EPYC).", "r²SCAN single point in our DFT code (173 atoms): 735 s on 16 vCPUs (AMD EPYC)."]}